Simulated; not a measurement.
{"formula": "BiSb2Se4", "space_group": "Cmcm", "property": "relaxed structure and formation energy", "method": {"name": "r²SCAN+rVV10", "program": "dft", "known_error": "On compounds with a large volume per atom in our tests, it missed measured formation enthalpies by 0.06 eV per atom and volumes by 1.7% on average. Its competing phases and elements may have used any of our builds. Put on one zero, their energies agreed within 0.13 meV per atom in nine of ten, but about one magnetic run in fifty ended in another state."}, "notes": ["A learned potential took the relaxation's first steps, and DFT finished it. No distortion of lower symmetry was looked for, except any that an order of spins or orbitals brings, so the crystal may be unstable against one.", "The values with spin–orbit coupling rest on a further run, with no atom moved. All the others leave it out.", "The hull is built from a list of measured and predicted phases of these elements, in the same method. Most of those were relaxed by a learned potential and then loosely by DFT, which in a few left the potential's cell as it was.", "Without spin–orbit coupling, which lowers free atoms of Tl, Pb, Bi and Po, the cohesive energy is too high.", "The states at the Fermi level are averaged over about 0.1 eV.", "A label such as Se1 counts that element's sites, in the structure's order.", "The formation energy is relative to rhombohedral Bi, rhombohedral Sb and trigonal Se.", "Our list of phases has no other structure of this formula, so none was compared."], "values": {"formation_energy_eV_per_atom": -0.223, "energy_above_hull_meV_per_atom": 106, "cohesive_energy_eV_per_atom": 2.93, "band_gap_eV": 0.0, "states_at_fermi_level_per_eV_per_atom": 0.45, "unenhanced_sommerfeld_coefficient_mJ_per_K2_per_mol_of_atoms": 1.07, "density_g_per_cm3": 6.68, "volume_Å3_per_atom": 27.31, "magnetic_order": "none", "formation_energy_with_spin_orbit_eV_per_atom": -0.214, "band_gap_with_spin_orbit_eV": 0.0, "states_at_fermi_level_with_spin_orbit_per_eV_per_atom": 0.43, "dimensions_of_bonding": 3, "is_polar": false, "nearest_neighbours_Å": {"Sb–Se": 2.78, "Bi–Se": 2.82}, "neighbours": {"Bi": "6 Se (2 at 2.82 and 4 at 3.22 Å, the nearest two 94° apart) [2 more Se at 3.72 Å]", "Sb": "6 Se at 2.78 to 2.94 Å [SbSe₆ octahedron]", "Se1": "4 Sb at 2.86 Å", "Se2": "2 Bi at 2.82 Å and 2 Sb at 2.94 Å", "Se3": "3 Sb (1 at 2.78 and 2 at 2.89 Å) and 2 Bi at 3.22 Å"}, "shortest_distances_of_other_pairs_Å": {"Sb–Sb": 3.96}, "lowest_mixture_of_other_formulas": [{"formula": "Sb2Se3", "space_group": "Pnma", "share_of_atoms": 0.595, "formation_energy_eV_per_atom": -0.289, "structure_is_from": "the Materials Project"}, {"formula": "Bi2Se3", "space_group": "R-3m", "share_of_atoms": 0.357, "formation_energy_eV_per_atom": -0.439, "structure_is_from": "the Materials Project"}, {"formula": "Sb", "share_of_atoms": 0.048}], "energy_above_that_mixture_meV_per_atom": 106}, "structure": {"cell": {"a": 4.134, "b": 13.321, "c": 13.884}, "sites": [["Bi", "4c", 0, 0.0999, 0.25], ["Sb", "8f", 0, 0.3641, 0.0577], ["Se", "4a", 0, 0, 0], ["Se", "4c", 0, 0.456, 0.25], ["Se", "8f", 0, 0.2718, 0.6217]], "relaxed_in": "r²SCAN+rVV10", "before_relaxation": {"source": "a calculated one from the Alexandria database", "space_group": "Cmcm", "cell": {"a": 4.197, "b": 13.481, "c": 14.016}, "sites": [["Bi", "4c", 0, 0.1031, 0.25], ["Sb", "8f", 0, 0.3647, 0.0582], ["Se", "4a", 0, 0, 0], ["Se", "4c", 0, 0.4609, 0.25], ["Se", "8f", 0, 0.2708, 0.6208]]}}, "notes_on_the_results": {"notes": ["Through its 6 Se, Bi shares faces with 2 Bi, edges with 2 Sb, and corners with 12 Sb. Through its 6 Se, Sb shares edges with 1 Bi and 5 Sb, and corners with 6 Bi and 3 Sb (Sb–Se–Sb 131 to 180°).", "No lower state came from starting with parallel or opposed spins. The first, coarse run had moments, which died in the relaxation."]}, "run_times": {"relaxation_and_ground_state": ["The learned potential PET-MAD, first guess at the structure, which DFT may not use (14 atoms): 12 s on 4 vCPUs (AMD EPYC).", "r²SCAN+rVV10 single point, 7 runs: from 18 s (14 atoms, 96 k-points, light settings) to 59 s (28 atoms, 48 k-points, spin-polarised, light settings) on 4 vCPUs, summing to 3.5 min.", "r²SCAN+rVV10 single point (28 atoms, 48 k-points, spin-polarised, light settings): 28 s on 16 vCPUs (Intel Xeon).", "r²SCAN+rVV10 single point, 2 runs (28 atoms, 48 k-points, spin-polarised, light settings): 3 to 4 s each on one H100 GPU.", "r²SCAN+rVV10 relaxation, 2 runs (14 atoms, 96 k-points, spin-polarised): 6 s (8 steps) and 6 s (9 steps) on one H100 GPU.", "r²SCAN+rVV10 relaxation (14 atoms, 240 k-points, 5 steps): 3.5 min on 4 vCPUs (AMD EPYC 7R13).", "r²SCAN+rVV10 single point with band energies (14 atoms, 180 k-points, bands at 130 k-points): 59 s on 4 vCPUs (Intel Xeon 6975P-C).", "r²SCAN+rVV10 single point with density of states (14 atoms, 96 k-points, 768-point k-mesh for the density of states): 18 s on 16 vCPUs (Intel Xeon).", "r²SCAN+rVV10+SOC single point with density of states (14 atoms, 96 k-points, 768-point k-mesh for the density of states): 65 s on 16 vCPUs (Intel Xeon).", "Together these used 63 vCPU-minutes and 19 s of an H100."]}}